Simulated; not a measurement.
{"material": "RhIn on AlGaN₂(000-1)", "family": "contacts to nitride semiconductors", "design": {"semiconductor": "AlGaN2", "face": "(000-1)", "contact": "RhIn"}, "name": "RhIn on AlGaN₂(000-1)", "semiconductor": "AlGaN2", "semiconductor_face": "(000-1)", "contact": "RhIn", "contact_structure": "relaxed from COD 1539275", "contact_space_group": "Pm-3m", "spin": "none, so any magnetic order is left out", "terminating_element": null, "segregated_element": null, "method": "Periodic cells of alternating semiconductor and contact, each with two interfaces and its own orientation of the contact, which takes the strain. The learned potential PET-MAD chose each cell's endings and arrangement. Our DFT code then relaxed all but the semiconductor's middle in r²SCAN (PAW, 480 eV). A barrier joins r²SCAN's Fermi level to the bulk's HSE06 band edges through the electrostatic potential in that middle, with spin–orbit coupling in the valence edge. It is the named face's, and the interface energy is the mean of that face's and the opposite one's. The interface energy is against the bulk semiconductor and the strained contact, whose strain energy is the learned potential's, at the chemical potentials given, which are in the middle of any range that is left free, and against the pure element for any added atoms. That with no reservoir has each cell at the potentials that favour it least, of those that the two crystals allow with the difference between the two mixed elements held as given. A relaxation has settled once its forces are under 0.12 eV/Å and the next step promises under 0.03 eV, or once they are under 0.35 eV/Å and two steps have gained under 0.03 eV.", "check_against_measurements": {"summary": "This method failed its comparison with measurements on such contacts. Against published electron barriers of 13 contacts on GaN and AlN, it was 1.16 eV off (root mean square), though studies of n-type and p-type layers differ by more than that among themselves. Within one study, the difference between two contacts was 1.00 eV off, which is worse than the 0.42 eV of predicting none. AlGaN₂, BN, most compounds and interface energies are unchecked. That comparison came before the search was made to favour stoichiometric faces, and a rerun of most of its cases was still worse than predicting none. The calculated gaps of GaN and AlN are 3.15 and 5.61 eV, against a measured 3.43 (Liu et al., MRS Proceedings) and 6.02 (Physical Review B 82, 075208, 2010). So these values are this method's, and aren't known to be a real contact's.", "properties": {}}, "notes": ["across this face the ordered alloy is a stack of pure planes, and each face is tried with only three of its four endings, so which parent compound's layer the contact meets, and a surplus of up to a plane, needn't be a preference", "on this polar face the barrier is rough, as the potential's slope in the semiconductor's middle is followed in a straight line to the face", "every interface is clean and at 0 K; the search lets the outer 3 to 4 Å of each crystal mix, which for a reactive metal can take up most or all of the contact, as that may be only 11 Å thick", "the search is short and can miss the lowest arrangement, and the barriers have no image lowering or band bending", "the k-mesh is shifted to leave out the zone's centre, so states at a band's very edge aren't sampled; a negative barrier means that the Fermi level lies in the band, and its size is rough", "VASP supplied the band edges' small steps from the k-mesh to the true extrema, and the spin–orbit shift", "the two mixed elements' chemical potentials differ as the energies of formation of AlN and GaN do, or as nearly as the contact allows", "in choosing the cells, any more or less N than a stoichiometric face has was priced at whichever end of the semiconductor's range of chemical potentials favours it least", "AlGaN₂ is an ordered crystal, which stands for the alloy with equal parts", "the search could add or remove outer atoms, so the element that meets the contact needn't be the one that usually ends this face"], "electron_barrier_eV": 2.79, "hole_barrier_eV": 1.39, "hse06_band_gap_eV": 4.18, "interface_energy_J_per_m2": 2.43, "interface_energy_with_no_reservoir_J_per_m2": 2.7, "values_are": "means over the cells", "cells_without_a_result": 0, "barrier_standard_error_eV": 0.19, "barrier_standard_error_is": "from the 0.27 eV by which such a contact's cells usually scatter", "chemical_potentials_against_the_elements_eV": {"Al": -2.6, "Ga": -0.65, "N": -0.65, "Rh": -0.52, "In": -0.52}, "cells": [{"contact_face": "(111)", "contact_strains_percent": [6.0, 6.0], "area_angstrom2": 60.0, "formula": "Al35Ga28In25N63Rh22", "electron_barrier_eV": 2.65, "hole_barrier_eV": 1.53, "interface_energy_J_per_m2": 2.43, "rough_electron_barrier_at_the_opposite_face_eV": 0.95, "k_mesh": [4, 4, 1], "largest_force_eV_per_angstrom": 0.095, "relaxation_settled": true, "thickest_mixed_layer_angstrom": 0.0, "contact_atoms": 47, "contact_atoms_over_3.6_angstrom_from_the_semiconductors": 33, "structure_from_the_learned_potential": {"lattice_angstrom": [[6.291, 5.448, 0.0], [-7.864, 2.724, 0.0], [5.232, -0.044, 37.907]], "species": ["Rh", "Rh", "Rh", "In", "In", "In", "Rh", "Rh", "Rh", "In", "In", "In", "Rh", "Al", "Al", "N", "Al", "Al", "N", "N", "N", "N", "N", "Al", "N", "Al", "Al", "Ga", "Ga", "Ga", "N", "N", "Ga", "Ga", "Ga", "N", "N", "N", "N", "N", "Ga", "Al", "Al", "Al", "Al", "Al", "Al", "Al", "N", "N", "N", "N", "N", "N", "N", "Ga", "Ga", "Ga", "Ga", "Ga", "Ga", "Ga", "N", "N", "N", "N", "N", "N", "N", "Al", "Al", "Al", "Al", "Al", "Al", "Al", "N", "N", "N", "N", "N", "N", "N", "Ga", "Ga", "Ga", "Ga", "Ga", "Ga", "Ga", "N", "N", "N", "N", "N", "N", "N", "Al", "Al", "Al", "Al", "Al", "Al", "Al", "N", "N", "N", "N", "N", "N", "N", "Ga", "Ga", "Ga", "Ga", "Ga", "Ga", "Ga", "N", "N", "N", "N", "N", "N", "N", "Al", "Al", "Al", "Al", "Al", "Al", "Al", "N", "N", "N", "N", "N", "N", "N", "In", "In", "In", "In", "Rh", "Rh", "Rh", "In", "In", "In", "Rh", "Rh", "Rh", "In", "In", "In", "Rh", "Rh", "Rh", "In", "In", "In", "Rh", "Rh", "Rh", "In", "In", "In", "Rh", "Rh", "Rh", "In", "In", "In"], "cartesian_positions_angstrom": [[0.908, 1.779, -15.457], [2.601, 6.44, -15.53], [-2.072, 5.387, -15.509], [3.1, 3.631, -14.704], [-0.02, 7.276, -14.348], [-1.599, 2.732, -14.378], [0.326, 4.644, -13.289], [-4.192, 3.422, -13.273], [5.407, 5.575, -13.241], [1.149, 1.867, -12.868], [2.597, 6.239, -12.909], [-2.201, 5.538, -12.9], [3.141, 3.633, -12.154], [6.228, 5.441, -10.684], [-4.692, 2.782, -10.69], [-1.538, 6.345, -9.991], [1.587, 2.748, -10.309], [3.165, 5.428, -10.33], [-6.314, 3.606, -9.985], [1.565, 6.388, -9.994], [-1.564, 0.914, -9.881], [-0.009, 3.637, -9.887], [-3.142, 3.62, -9.89], [0.039, 5.396, -10.696], [3.15, 3.633, -9.748], [-1.57, 2.722, -10.303], [-3.168, 5.444, -10.324], [-6.301, 3.6, -7.977], [1.553, 6.379, -7.984], [-1.552, 0.9, -7.885], [0.01, 5.465, -7.29], [-3.11, 5.445, -7.287], [-3.162, 3.617, -7.889], [-0.004, 3.655, -7.887], [3.148, 3.632, -7.778], [-1.572, 2.724, -7.28], [1.554, 2.694, -7.289], [3.128, 5.479, -7.286], [0.008, -0.018, -7.289], [-4.735, 2.723, -7.29], [-1.541, 6.36, -7.982], [-4.725, 2.723, -5.377], [-3.126, 5.446, -5.368], [-1.571, 2.724, -5.366], [0.005, 5.456, -5.377], [0.006, -0.009, -5.376], [1.565, 2.709, -5.369], [3.138, 5.464, -5.368], [-6.293, 3.626, -4.816], [3.146, 3.631, -4.842], [-3.148, 3.629, -4.824], [-1.567, 6.354, -4.814], [-1.57, 0.904, -4.825], [0.001, 3.634, -4.825], [1.57, 6.361, -4.815], [-6.291, 3.632, -2.846], [3.145, 3.632, -2.846], [-3.145, 3.632, -2.846], [-1.573, 6.356, -2.846], [-1.573, 0.908, -2.846], [0.0, 3.632, -2.846], [1.573, 6.356, -2.846], [-4.718, 2.724, -2.178], [-3.145, 5.448, -2.178], [-1.573, 2.724, -2.178], [0.0, 5.448, -2.178], [0.0, 0.0, -2.178], [1.573, 2.724, -2.178], [3.145, 5.448, -2.178], [-4.718, 2.724, -0.286], [-3.145, 5.448, -0.286], [-1.573, 2.724, -0.286], [0.0, 5.448, -0.286], [0.0, 0.0, -0.286], [1.573, 2.724, -0.286], [3.145, 5.448, -0.286], [-6.291, 3.632, 0.286], [3.145, 3.632, 0.286], [-3.145, 3.632, 0.286], [-1.573, 6.356, 0.286], [-1.573, 0.908, 0.286], [0.0, 3.632, 0.286], [1.573, 6.356, 0.286], [-6.291, 3.632, 2.252], [3.145, 3.632, 2.252], [-3.145, 3.632, 2.252], [-1.573, 6.356, 2.252], [-1.573, 0.908, 2.252], [0.0, 3.632, 2.252], [1.573, 6.356, 2.252], [-4.718, 2.724, 2.919], [-3.145, 5.448, 2.919], [-1.573, 2.724, 2.919], [0.0, 5.448, 2.919], [0.0, 0.0, 2.919], [1.573, 2.724, 2.919], [3.145, 5.448, 2.919], [-4.723, 2.728, 4.817], [-3.147, 5.452, 4.816], [-1.573, 2.72, 4.816], [0.006, 5.449, 4.816], [0.007, 0.004, 4.816], [1.574, 2.717, 4.816], [3.147, 5.448, 4.811], [-6.291, 3.632, 5.416], [3.137, 3.637, 5.389], [-3.148, 3.632, 5.372], [-1.57, 6.359, 5.373], [-1.572, 0.898, 5.39], [0.002, 3.628, 5.373], [1.582, 6.361, 5.389], [0.011, 3.625, 7.328], [-1.571, 6.37, 7.329], [-3.155, 3.628, 7.328], [3.113, 3.644, 7.356], [-1.565, 0.875, 7.357], [1.6, 6.38, 7.356], [-6.291, 3.633, 7.417], [-3.158, 5.457, 7.946], [-1.573, 2.71, 7.947], [0.013, 5.456, 7.945], [-4.698, 2.731, 8.048], [-1.578, 8.152, 8.052], [1.558, 2.74, 8.052], [3.146, 5.448, 8.071], [-3.166, 5.466, 9.805], [-1.573, 2.698, 9.806], [0.027, 5.459, 9.804], [3.149, 5.448, 9.988], [-1.516, 8.141, 9.993], [-4.715, 2.79, 9.986], [1.519, 2.695, 9.994], [-6.288, 3.632, 10.472], [-1.57, 6.274, 10.448], [-3.074, 3.674, 10.448], [-0.07, 3.674, 10.452], [1.551, 6.373, 10.484], [-1.546, 0.922, 10.492], [3.146, 3.604, 10.493], [-1.571, 4.549, 11.975], [-1.227, 1.34, 12.588], [3.332, 3.088, 12.589], [1.036, 6.486, 12.572], [-3.466, 2.921, 13.599], [-2.081, 7.036, 13.629], [0.828, 3.746, 13.622], [-6.308, 3.648, 14.207], [3.133, 5.444, 14.474], [-1.561, 4.562, 14.716], [-1.01, 1.76, 15.242], [0.557, 6.467, 15.206], [-4.276, 5.439, 15.252], [-3.699, 2.725, 16.215], [-2.118, 7.292, 16.235], [1.051, 3.607, 16.23], [3.128, 5.447, 17.128], [-1.618, 4.508, 17.283], [-6.31, 3.628, 17.03], [-4.22, 5.436, 17.996], [-1.077, 1.808, 18.003], [0.493, 6.341, 17.925], [-3.709, 2.693, 18.919], [-2.128, 7.26, 18.93], [1.022, 3.607, 18.923], [3.115, 5.422, 19.779], [-1.607, 4.526, 19.866], [-6.324, 3.613, 19.727], [-4.242, 5.409, 20.724], [-1.087, 1.785, 20.759], [0.508, 6.345, 20.616], [-3.708, 2.674, 21.682], [-2.137, 7.254, 21.685], [1.0, 3.589, 21.679]]}, "structure_relaxed_in_r2scan": {"lattice_angstrom": [[6.291, 5.448, 0.0], [-7.864, 2.724, 0.0], [5.179, -0.109, 37.882]], "species": ["Rh", "Rh", "Rh", "In", "In", "In", "Rh", "Rh", "Rh", "In", "In", "In", "Rh", "Al", "Al", "N", "Al", "Al", "N", "N", "N", "N", "N", "Al", "N", "Al", "Al", "Ga", "Ga", "Ga", "N", "N", "Ga", "Ga", "Ga", "N", "N", "N", "N", "N", "Ga", "Al", "Al", "Al", "Al", "Al", "Al", "Al", "N", "N", "N", "N", "N", "N", "N", "Ga", "Ga", "Ga", "Ga", "Ga", "Ga", "Ga", "N", "N", "N", "N", "N", "N", "N", "Al", "Al", "Al", "Al", "Al", "Al", "Al", "N", "N", "N", "N", "N", "N", "N", "Ga", "Ga", "Ga", "Ga", "Ga", "Ga", "Ga", "N", "N", "N", "N", "N", "N", "N", "Al", "Al", "Al", "Al", "Al", "Al", "Al", "N", "N", "N", "N", "N", "N", "N", "Ga", "Ga", "Ga", "Ga", "Ga", "Ga", "Ga", "N", "N", "N", "N", "N", "N", "N", "Al", "Al", "Al", "Al", "Al", "Al", "Al", "N", "N", "N", "N", "N", "N", "N", "In", "In", "In", "In", "Rh", "Rh", "Rh", "In", "In", "In", "Rh", "Rh", "Rh", "In", "In", "In", "Rh", "Rh", "Rh", "In", "In", "In", "Rh", "Rh", "Rh", "In", "In", "In", "Rh", "Rh", "Rh", "In", "In", "In"], "cartesian_positions_angstrom": [[0.779, 1.693, -15.48], [2.606, 6.416, -15.567], [-2.116, 5.185, -15.543], [3.111, 3.591, -14.735], [-0.052, 7.289, -14.334], [-1.627, 2.702, -14.341], [0.204, 4.653, -13.219], [-4.149, 3.363, -13.252], [5.404, 5.706, -13.135], [1.208, 1.903, -12.921], [2.514, 6.161, -12.955], [-2.25, 5.657, -12.963], [3.136, 3.629, -12.174], [6.223, 5.456, -10.672], [-4.683, 2.781, -10.698], [-1.543, 6.354, -9.985], [1.586, 2.752, -10.337], [3.171, 5.434, -10.362], [-6.305, 3.611, -9.986], [1.566, 6.385, -9.995], [-1.57, 0.924, -9.868], [-0.009, 3.632, -9.88], [-3.13, 3.624, -9.898], [0.029, 5.394, -10.692], [3.152, 3.637, -9.75], [-1.563, 2.72, -10.384], [-3.168, 5.446, -10.358], [-6.299, 3.605, -7.99], [1.558, 6.378, -7.998], [-1.556, 0.909, -7.902], [0.011, 5.464, -7.288], [-3.111, 5.445, -7.28], [-3.153, 3.618, -7.918], [-0.007, 3.65, -7.908], [3.148, 3.635, -7.801], [-1.572, 2.728, -7.264], [1.557, 2.698, -7.28], [3.13, 5.478, -7.275], [0.008, -0.014, -7.285], [-4.73, 2.726, -7.291], [-1.544, 6.362, -7.992], [-4.724, 2.724, -5.385], [-3.128, 5.446, -5.373], [-1.572, 2.726, -5.368], [0.005, 5.456, -5.384], [0.005, -0.006, -5.382], [1.564, 2.712, -5.373], [3.139, 5.464, -5.371], [-6.292, 3.628, -4.812], [3.146, 3.632, -4.831], [-3.148, 3.631, -4.816], [-1.567, 6.356, -4.811], [-1.568, 0.907, -4.816], [0.001, 3.637, -4.817], [1.571, 6.362, -4.81], [-6.291, 3.632, -2.846], [3.145, 3.632, -2.846], [-3.145, 3.632, -2.846], [-1.573, 6.356, -2.846], [-1.573, 0.908, -2.846], [0.0, 3.632, -2.846], [1.573, 6.356, -2.846], [-4.718, 2.724, -2.178], [-3.145, 5.448, -2.178], [-1.573, 2.724, -2.178], [0.0, 5.448, -2.178], [0.0, 0.0, -2.178], [1.573, 2.724, -2.178], [3.145, 5.448, -2.178], [-4.718, 2.724, -0.286], [-3.145, 5.448, -0.286], [-1.573, 2.724, -0.286], [0.0, 5.448, -0.286], [0.0, 0.0, -0.286], [1.573, 2.724, -0.286], [3.145, 5.448, -0.286], [-6.291, 3.632, 0.286], [3.145, 3.632, 0.286], [-3.145, 3.632, 0.286], [-1.573, 6.356, 0.286], [-1.573, 0.908, 0.286], [0.0, 3.632, 0.286], [1.573, 6.356, 0.286], [-6.291, 3.632, 2.252], [3.145, 3.632, 2.252], [-3.145, 3.632, 2.252], [-1.573, 6.356, 2.252], [-1.573, 0.908, 2.252], [0.0, 3.632, 2.252], [1.573, 6.356, 2.252], [-4.718, 2.724, 2.919], [-3.145, 5.448, 2.919], [-1.573, 2.724, 2.919], [0.0, 5.448, 2.919], [0.0, 0.0, 2.919], [1.573, 2.724, 2.919], [3.145, 5.448, 2.919], [-4.72, 2.731, 4.818], [-3.145, 5.455, 4.818], [-1.57, 2.721, 4.818], [0.008, 5.451, 4.821], [0.008, 0.005, 4.82], [1.576, 2.72, 4.821], [3.151, 5.45, 4.814], [-6.288, 3.634, 5.412], [3.142, 3.639, 5.39], [-3.144, 3.636, 5.37], [-1.569, 6.361, 5.373], [-1.568, 0.902, 5.391], [0.004, 3.63, 5.372], [1.588, 6.365, 5.381], [0.016, 3.628, 7.333], [-1.567, 6.375, 7.335], [-3.149, 3.634, 7.327], [3.125, 3.644, 7.362], [-1.558, 0.884, 7.365], [1.615, 6.386, 7.347], [-6.287, 3.637, 7.414], [-3.147, 5.454, 7.961], [-1.572, 2.72, 7.958], [0.028, 5.465, 7.923], [-4.691, 2.738, 8.04], [-1.57, 8.159, 8.055], [1.566, 2.742, 8.047], [3.155, 5.451, 8.065], [-3.152, 5.465, 9.829], [-1.569, 2.71, 9.827], [0.059, 5.479, 9.775], [3.164, 5.449, 9.986], [-1.509, 8.153, 10.004], [-4.712, 2.797, 9.976], [1.536, 2.704, 9.99], [-6.279, 3.642, 10.481], [-1.542, 6.277, 10.426], [-3.081, 3.669, 10.492], [-0.054, 3.692, 10.418], [1.573, 6.386, 10.476], [-1.538, 0.932, 10.496], [3.162, 3.61, 10.5], [-1.376, 4.658, 11.976], [-1.334, 1.388, 12.6], [3.377, 3.034, 12.587], [1.215, 6.588, 12.593], [-3.39, 3.312, 13.249], [-2.166, 7.174, 13.735], [0.946, 3.878, 13.69], [-6.344, 3.688, 14.185], [3.163, 5.332, 14.52], [-1.483, 4.654, 14.708], [-1.023, 1.812, 15.22], [0.584, 6.564, 15.164], [-4.236, 5.401, 15.298], [-3.672, 2.73, 16.043], [-2.124, 7.285, 16.318], [1.035, 3.561, 16.279], [3.084, 5.459, 17.125], [-1.731, 4.438, 17.248], [-6.311, 3.599, 16.983], [-4.268, 5.382, 18.007], [-1.141, 1.77, 18.004], [0.452, 6.288, 17.878], [-3.788, 2.61, 18.834], [-2.22, 7.218, 18.972], [0.956, 3.505, 18.935], [3.035, 5.35, 19.756], [-1.669, 4.459, 19.834], [-6.385, 3.541, 19.677], [-4.308, 5.29, 20.686], [-1.185, 1.691, 20.765], [0.422, 6.319, 20.566], [-3.806, 2.552, 21.612], [-2.196, 7.157, 21.702], [0.894, 3.479, 21.67]]}}, {"contact_face": "(111)", "contact_strains_percent": [6.0, 6.0], "area_angstrom2": 60.0, "formula": "Al35Ga28In24N63Rh19", "electron_barrier_eV": 2.92, "hole_barrier_eV": 1.26, "interface_energy_J_per_m2": 2.42, "rough_electron_barrier_at_the_opposite_face_eV": 0.95, "k_mesh": [4, 4, 1], "largest_force_eV_per_angstrom": 0.1, "relaxation_settled": true, "thickest_mixed_layer_angstrom": 0.0, "contact_atoms": 43, "contact_atoms_over_3.6_angstrom_from_the_semiconductors": 33, "structure_from_the_learned_potential": {"lattice_angstrom": [[6.291, 5.448, 0.0], [-7.864, 2.724, 0.0], [0.28, 2.853, 37.519]], "species": ["Rh", "Rh", "Rh", "In", "In", "In", "Rh", "Rh", "In", "In", "In", "Al", "Al", "N", "N", "Al", "N", "N", "N", "Al", "Al", "N", "N", "Al", "Al", "Ga", "Ga", "N", "N", "Ga", "N", "Ga", "Ga", "N", "N", "N", "N", "Ga", "Ga", "Al", "Al", "Al", "Al", "Al", "Al", "Al", "N", "N", "N", "N", "N", "N", "N", "Ga", "Ga", "Ga", "Ga", "Ga", "Ga", "Ga", "N", "N", "N", "N", "N", "N", "N", "Al", "Al", "Al", "Al", "Al", "Al", "Al", "N", "N", "N", "N", "N", "N", "N", "Ga", "Ga", "Ga", "Ga", "Ga", "Ga", "Ga", "N", "N", "N", "N", "N", "N", "N", "Al", "Al", "Al", "Al", "Al", "Al", "Al", "N", "N", "N", "N", "N", "N", "N", "Ga", "Ga", "Ga", "Ga", "Ga", "Ga", "Ga", "N", "N", "N", "N", "N", "N", "N", "Al", "Al", "Al", "Al", "Al", "Al", "Al", "N", "N", "N", "N", "N", "N", "N", "In", "In", "In", "Rh", "Rh", "In", "In", "In", "Rh", "Rh", "Rh", "In", "In", "In", "Rh", "Rh", "Rh", "In", "In", "In", "Rh", "Rh", "Rh", "In", "In", "In", "Rh", "Rh", "Rh", "In", "In", "In"], "cartesian_positions_angstrom": [[2.327, 3.482, -15.563], [-2.446, 2.716, -15.501], [0.711, -0.994, -15.464], [-4.539, 1.099, -14.676], [4.748, 2.433, -14.489], [0.538, 1.501, -14.418], [-0.143, 3.387, -12.637], [-1.397, -0.95, -12.672], [2.349, 4.008, -13.022], [-2.129, 1.651, -13.066], [-6.921, 0.582, -13.058], [0.014, 5.358, -10.417], [-1.49, 2.782, -10.48], [-3.138, 3.701, -10.069], [-6.339, 3.602, -10.074], [3.276, 5.396, -10.528], [-0.0, 3.639, -9.705], [3.087, 3.59, -9.91], [1.627, 6.321, -10.035], [-4.709, 2.725, -10.171], [1.441, 2.746, -10.508], [-1.528, 6.328, -9.853], [-1.554, 0.953, -9.864], [-3.137, 5.594, -10.607], [-7.956, 2.648, -10.586], [0.002, 3.63, -7.794], [1.592, 6.308, -7.934], [-4.714, 2.726, -7.415], [1.587, 2.697, -7.258], [-1.574, 0.916, -7.914], [-3.144, 5.456, -7.284], [3.137, 3.61, -7.94], [-1.565, 6.359, -7.906], [-7.869, 2.727, -7.276], [3.153, 5.428, -7.288], [-1.601, 2.725, -7.257], [0.014, 5.47, -7.25], [-6.34, 3.64, -7.953], [-3.108, 3.675, -7.96], [-4.715, 2.725, -5.416], [-3.146, 5.449, -5.373], [-1.585, 2.722, -5.357], [0.006, 5.459, -5.352], [0.002, 0.0, -5.369], [1.583, 2.713, -5.358], [3.149, 5.443, -5.374], [-6.281, 3.619, -4.83], [3.147, 3.632, -4.816], [-3.159, 3.631, -4.83], [-1.575, 6.356, -4.817], [-1.573, 0.905, -4.818], [0.001, 3.63, -4.822], [1.583, 6.368, -4.832], [-6.291, 3.632, -2.846], [3.145, 3.632, -2.846], [-3.145, 3.632, -2.846], [-1.573, 6.356, -2.846], [-1.573, 0.908, -2.846], [0.0, 3.632, -2.846], [1.573, 6.356, -2.846], [-4.718, 2.724, -2.178], [-3.145, 5.448, -2.178], [-1.573, 2.724, -2.178], [0.0, 5.448, -2.178], [0.0, 0.0, -2.178], [1.573, 2.724, -2.178], [3.145, 5.448, -2.178], [-4.718, 2.724, -0.286], [-3.145, 5.448, -0.286], [-1.573, 2.724, -0.286], [0.0, 5.448, -0.286], [0.0, 0.0, -0.286], [1.573, 2.724, -0.286], [3.145, 5.448, -0.286], [-6.291, 3.632, 0.286], [3.145, 3.632, 0.286], [-3.145, 3.632, 0.286], [-1.573, 6.356, 0.286], [-1.573, 0.908, 0.286], [0.0, 3.632, 0.286], [1.573, 6.356, 0.286], [-6.291, 3.632, 2.252], [3.145, 3.632, 2.252], [-3.145, 3.632, 2.252], [-1.573, 6.356, 2.252], [-1.573, 0.908, 2.252], [0.0, 3.632, 2.252], [1.573, 6.356, 2.252], [-4.718, 2.724, 2.919], [-3.145, 5.448, 2.919], [-1.573, 2.724, 2.919], [0.0, 5.448, 2.919], [0.0, 0.0, 2.919], [1.573, 2.724, 2.919], [3.145, 5.448, 2.919], [-4.709, 2.723, 4.82], [-3.148, 5.445, 4.814], [-1.571, 2.724, 4.817], [-0.004, 5.442, 4.819], [-0.001, 0.008, 4.819], [1.573, 2.729, 4.814], [3.151, 5.446, 4.814], [-6.283, 3.639, 5.369], [3.146, 3.631, 5.395], [-3.136, 3.634, 5.4], [-1.582, 6.358, 5.37], [-1.579, 0.914, 5.4], [-0.002, 3.623, 5.4], [1.576, 6.345, 5.369], [1.579, 6.322, 7.324], [-6.265, 3.656, 7.324], [-0.012, 3.612, 7.38], [3.146, 3.633, 7.366], [-1.605, 6.368, 7.325], [-3.122, 3.633, 7.379], [-1.585, 0.928, 7.38], [-0.032, 5.456, 7.941], [0.023, 0.024, 7.94], [-4.71, 2.693, 7.937], [-3.154, 5.451, 8.043], [3.148, 5.44, 8.046], [1.579, 2.733, 8.043], [-1.573, 2.725, 8.104], [-0.084, 5.506, 9.805], [-7.77, 2.773, 9.804], [-4.721, 2.62, 9.798], [3.144, 5.437, 9.971], [-3.153, 5.455, 9.967], [1.586, 2.73, 9.966], [-1.572, 2.724, 10.076], [-1.614, 6.445, 10.439], [1.519, 6.278, 10.44], [-1.511, 0.862, 10.482], [-6.191, 3.626, 10.436], [0.009, 3.706, 10.478], [-3.216, 3.602, 10.478], [3.147, 3.632, 10.629], [0.819, 4.754, 12.224], [-4.562, 3.786, 12.207], [5.284, 5.056, 12.215], [3.138, 3.632, 13.112], [-6.299, 1.798, 13.393], [-2.086, 5.423, 14.031], [1.023, 1.794, 14.04], [2.623, 6.37, 14.012], [0.478, 4.45, 14.872], [-4.108, 3.619, 14.844], [-1.088, 0.07, 14.86], [-0.01, 7.245, 15.93], [-1.579, 2.714, 15.735], [3.136, 3.629, 15.763], [2.667, 6.402, 16.704], [0.963, 1.82, 16.741], [-2.077, 5.364, 16.731], [5.222, 5.429, 17.591], [-4.219, 3.644, 17.554], [0.518, 4.522, 17.613], [-0.025, 7.252, 18.569], [-1.589, 2.718, 18.52], [3.129, 3.623, 18.429], [2.605, 6.363, 19.342], [1.024, 1.806, 19.406], [-2.118, 5.431, 19.388], [5.252, 5.467, 20.299], [-4.215, 3.586, 20.237], [0.473, 4.54, 20.343], [-0.014, 7.234, 21.348], [-1.596, 2.73, 21.295], [3.112, 3.675, 21.124]]}, "structure_relaxed_in_r2scan": {"lattice_angstrom": [[6.291, 5.448, 0.0], [-7.864, 2.724, 0.0], [0.272, 2.989, 37.632]], "species": ["Rh", "Rh", "Rh", "In", "In", "In", "Rh", "Rh", "In", "In", "In", "Al", "Al", "N", "N", "Al", "N", "N", "N", "Al", "Al", "N", "N", "Al", "Al", "Ga", "Ga", "N", "N", "Ga", "N", "Ga", "Ga", "N", "N", "N", "N", "Ga", "Ga", "Al", "Al", "Al", "Al", "Al", "Al", "Al", "N", "N", "N", "N", "N", "N", "N", "Ga", "Ga", "Ga", "Ga", "Ga", "Ga", "Ga", "N", "N", "N", "N", "N", "N", "N", "Al", "Al", "Al", "Al", "Al", "Al", "Al", "N", "N", "N", "N", "N", "N", "N", "Ga", "Ga", "Ga", "Ga", "Ga", "Ga", "Ga", "N", "N", "N", "N", "N", "N", "N", "Al", "Al", "Al", "Al", "Al", "Al", "Al", "N", "N", "N", "N", "N", "N", "N", "Ga", "Ga", "Ga", "Ga", "Ga", "Ga", "Ga", "N", "N", "N", "N", "N", "N", "N", "Al", "Al", "Al", "Al", "Al", "Al", "Al", "N", "N", "N", "N", "N", "N", "N", "In", "In", "In", "Rh", "Rh", "In", "In", "In", "Rh", "Rh", "Rh", "In", "In", "In", "Rh", "Rh", "Rh", "In", "In", "In", "Rh", "Rh", "Rh", "In", "In", "In", "Rh", "Rh", "Rh", "In", "In", "In"], "cartesian_positions_angstrom": [[2.319, 3.409, -15.718], [-2.466, 2.691, -15.618], [0.698, -1.039, -15.56], [-4.536, 0.945, -14.827], [4.784, 2.499, -14.675], [0.464, 1.512, -14.592], [-0.115, 3.246, -12.622], [-1.392, -0.95, -12.689], [2.388, 3.843, -13.104], [-2.21, 1.673, -13.129], [-6.929, 0.492, -13.093], [0.003, 5.393, -10.424], [-1.494, 2.76, -10.509], [-3.133, 3.704, -10.041], [-6.332, 3.613, -10.036], [3.277, 5.398, -10.58], [-0.006, 3.656, -9.732], [3.094, 3.606, -9.902], [1.628, 6.332, -10.007], [-4.707, 2.733, -10.191], [1.456, 2.759, -10.522], [-1.535, 6.348, -9.844], [-1.56, 0.952, -9.861], [-3.134, 5.607, -10.603], [-7.965, 2.661, -10.601], [-0.002, 3.637, -7.827], [1.596, 6.314, -7.95], [-4.713, 2.732, -7.395], [1.582, 2.702, -7.258], [-1.575, 0.92, -7.927], [-3.146, 5.458, -7.276], [3.136, 3.619, -7.951], [-1.565, 6.367, -7.911], [-7.866, 2.736, -7.268], [3.151, 5.434, -7.278], [-1.601, 2.733, -7.254], [0.018, 5.474, -7.248], [-6.338, 3.645, -7.97], [-3.108, 3.681, -7.974], [-4.716, 2.728, -5.421], [-3.148, 5.451, -5.375], [-1.585, 2.727, -5.362], [0.007, 5.461, -5.358], [0.002, 0.005, -5.372], [1.58, 2.716, -5.365], [3.148, 5.446, -5.377], [-6.282, 3.624, -4.823], [3.145, 3.634, -4.811], [-3.158, 3.635, -4.823], [-1.575, 6.359, -4.813], [-1.572, 0.909, -4.813], [0.001, 3.633, -4.816], [1.581, 6.37, -4.825], [-6.291, 3.632, -2.846], [3.145, 3.632, -2.846], [-3.145, 3.632, -2.846], [-1.573, 6.356, -2.846], [-1.573, 0.908, -2.846], [0.0, 3.632, -2.846], [1.573, 6.356, -2.846], [-4.718, 2.724, -2.178], [-3.145, 5.448, -2.178], [-1.573, 2.724, -2.178], [0.0, 5.448, -2.178], [0.0, 0.0, -2.178], [1.573, 2.724, -2.178], [3.145, 5.448, -2.178], [-4.718, 2.724, -0.286], [-3.145, 5.448, -0.286], [-1.573, 2.724, -0.286], [0.0, 5.448, -0.286], [0.0, 0.0, -0.286], [1.573, 2.724, -0.286], [3.145, 5.448, -0.286], [-6.291, 3.632, 0.286], [3.145, 3.632, 0.286], [-3.145, 3.632, 0.286], [-1.573, 6.356, 0.286], [-1.573, 0.908, 0.286], [0.0, 3.632, 0.286], [1.573, 6.356, 0.286], [-6.291, 3.632, 2.252], [3.145, 3.632, 2.252], [-3.145, 3.632, 2.252], [-1.573, 6.356, 2.252], [-1.573, 0.908, 2.252], [0.0, 3.632, 2.252], [1.573, 6.356, 2.252], [-4.718, 2.724, 2.919], [-3.145, 5.448, 2.919], [-1.573, 2.724, 2.919], [0.0, 5.448, 2.919], [0.0, 0.0, 2.919], [1.573, 2.724, 2.919], [3.145, 5.448, 2.919], [-4.71, 2.722, 4.822], [-3.148, 5.445, 4.817], [-1.572, 2.724, 4.819], [-0.006, 5.443, 4.822], [-0.001, 0.009, 4.822], [1.572, 2.73, 4.817], [3.151, 5.447, 4.817], [-6.282, 3.64, 5.366], [3.146, 3.633, 5.389], [-3.135, 3.633, 5.396], [-1.582, 6.361, 5.366], [-1.577, 0.916, 5.397], [-0.004, 3.625, 5.397], [1.575, 6.345, 5.365], [1.58, 6.322, 7.324], [-6.262, 3.656, 7.324], [-0.015, 3.615, 7.38], [3.147, 3.634, 7.362], [-1.604, 6.369, 7.326], [-3.12, 3.63, 7.379], [-1.58, 0.931, 7.38], [-0.031, 5.458, 7.941], [0.026, 0.025, 7.939], [-4.708, 2.692, 7.936], [-3.154, 5.448, 8.03], [3.153, 5.441, 8.031], [1.578, 2.735, 8.03], [-1.572, 2.725, 8.111], [-0.086, 5.506, 9.809], [-7.77, 2.775, 9.806], [-4.718, 2.618, 9.801], [3.147, 5.434, 9.954], [-3.157, 5.456, 9.953], [1.589, 2.734, 9.951], [-1.572, 2.725, 10.086], [-1.62, 6.444, 10.434], [1.525, 6.272, 10.433], [-1.51, 0.857, 10.492], [-6.188, 3.633, 10.433], [0.018, 3.71, 10.492], [-3.22, 3.606, 10.49], [3.148, 3.633, 10.598], [0.854, 4.766, 12.224], [-4.589, 3.806, 12.202], [5.282, 5.03, 12.213], [3.144, 3.629, 13.151], [-6.298, 1.779, 13.413], [-2.064, 5.428, 14.026], [1.018, 1.777, 14.039], [2.626, 6.396, 13.995], [0.468, 4.412, 14.894], [-4.072, 3.63, 14.846], [-1.105, 0.097, 14.87], [-0.002, 7.25, 15.931], [-1.576, 2.719, 15.721], [3.139, 3.631, 15.762], [2.69, 6.413, 16.681], [0.956, 1.824, 16.738], [-2.087, 5.358, 16.727], [5.232, 5.411, 17.564], [-4.214, 3.638, 17.528], [0.525, 4.523, 17.601], [-0.023, 7.21, 18.551], [-1.551, 2.698, 18.509], [3.127, 3.606, 18.424], [2.632, 6.364, 19.319], [1.036, 1.805, 19.42], [-2.112, 5.422, 19.391], [5.288, 5.455, 20.233], [-4.21, 3.609, 20.168], [0.474, 4.527, 20.3], [-0.003, 7.289, 21.304], [-1.627, 2.782, 21.268], [3.115, 3.715, 21.149]]}}], "notes_on_the_results": {"notes": ["the search could add or remove atoms at the chemical potentials given, as if from a reservoir, and the interface energy includes what that gained; had the two crystals been their only source, with pure elements left over or the alloy's proportions shifted, the same cells would give 2.70 J/m², or less if those elements reacted in turn"]}, "run_times": ["structure search with the learned potential PET-MAD, 2 runs (169 to 173 atoms): 575 to 749 s each on 16 vCPUs (AMD EPYC).", "r²SCAN relaxation in our DFT code, 2 runs (169 to 173 atoms): 341 to 404 s each on 16 vCPUs (AMD EPYC, Intel Xeon).", "r²SCAN single point in our DFT code (173 atoms): 1,774 s on 16 vCPUs (Intel Xeon).", "r²SCAN single point in our DFT code (169 atoms): 346 s on 16 vCPUs (Intel Xeon)."]}